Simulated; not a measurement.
{"formula": "Sr2TmNbO6", "space_group": "Imm2", "property": "relaxed structure and formation energy", "method": {"name": "r²SCAN", "program": "our DFT code", "known_error": "On compounds of trivalent lanthanides with 4f in the core in our tests, it missed measured volumes by 1.5% and five formation enthalpies by 0.1 eV per atom on average. Its competing phases and elements may have used any of our builds. Put on one zero, their energies agreed within 0.13 meV per atom in nine of ten, but about one magnetic run in fifty ended in another state."}, "notes": ["The hull is built from a list of measured and predicted phases of these elements, in the same method. Most of those were relaxed by a learned potential and then loosely by DFT, which in a few left the potential's cell as it was.", "A label such as O1 counts that element's sites, in the structure's order.", "Tm is calculated as trivalent, with its 4f electrons held in the core, so their moment and levels are left out. Its PAW file is pslibrary's, regenerated with an added f projector that was set by agreement with VASP.", "Holding 4f in the core leaves false steps in formation energy from one lanthanide to the next. In our tests against measurement, and relative to La₂O₃, the sesquioxides in plain r²SCAN are bound too weakly by 0.4 eV for each Pr, 0.25 for Nd and 0.1 for Sm, and too strongly by up to 0.1 for Tb to Er and 0.2 for Tm. Gd's and Lu's, with 4f in the valence, are 0.15 and 0.2 too weak on that scale. The steps are smaller in alloys. The energy above the hull mostly cancels these steps. A frozen 4f shell overstates the lanthanides' contraction. In our r²SCAN tests against measured cells, insulators' volumes were typically 2% too large with Pr or Nd and 1 to 2% too small with Dy to Tm, against 0.5% too large with Y, La or Lu. Tm's empty 4f level may really lie below the conduction band, and narrow the gap.", "The gap in r²SCAN is usually too narrow, unless a real 4f level lies inside it."], "caution": "Some of these results are doubtful; see the notes after them.", "structure": {"cell": {"a": 5.847, "b": 8.267, "c": 5.883}, "sites": [["Sr", "4d", 0, 0.2506, 0], ["Tm", "2a", 0, 0, 0.4759], ["Nb", "2b", 0, 0.5, 0.4731], ["O", "4c", 0.2538, 0, 0.1974], ["O", "4c", 0.2684, 0, 0.7201], ["O", "4d", 0, 0.2611, 0.4546]], "relaxed_in": "r²SCAN", "before_relaxation": {"source": "a calculated one from the Materials Project", "space_group": "Pnn2", "cell": {"a": 5.939, "b": 8.355, "c": 5.906}, "sites": [["Sr", "4c", 0.0192, 0.2484, 0], ["Tm", "2a", 0, 0, 0.4994], ["Nb", "2b", 0, 0.5, 0.499], ["O", "4c", 0.0134, 0.7397, 0.4777], ["O", "4c", 0.2306, 0.504, 0.7481], ["O", "4c", 0.2497, 0.9913, 0.77]]}}, "values": {"formation_energy_eV_per_atom": -3.384, "energy_above_hull_meV_per_atom": 53, "band_gap_eV": 3.55, "gap_is_direct": true, "least_direct_gap_eV": 3.55, "density_g_per_cm3": 6.23, "volume_Å3_per_atom": 14.22, "magnetic_order_without_4f_moments": "none", "dimensions_of_bonding": 3, "is_polar": true, "nearest_neighbours_Å": {"Nb–O": 1.95, "Tm–O": 2.13, "Sr–O": 2.68}, "neighbours": {"Sr": "12 O at 2.68 to 3.21 Å [SrO₁₂ cuboctahedron]", "Tm": "6 O (2 at 2.13, 2 at 2.16 and 2 at 2.21 Å) [TmO₆ octahedron, angles 84 to 95°]", "Nb": "6 O (2 at 1.95, 2 at 1.98 and 2 at 2.01 Å) [NbO₆ octahedron, angles 85 to 95°]", "O1": "1 Nb at 1.95 Å, 1 Tm at 2.21 Å and 4 Sr (2 at 2.80 and 2 at 3.08 Å)", "O2": "1 Nb at 2.01 Å, 1 Tm at 2.13 Å and 4 Sr (2 at 2.79 and 2 at 3.08 Å)", "O3": "1 Nb at 1.98 Å, 1 Tm at 2.16 Å and 4 Sr (1 at 2.68, 2 at 2.94 and 1 at 3.21 Å)"}, "shortest_distances_of_other_pairs_Å": {"Sr–Nb": 3.46, "Sr–Tm": 3.48}, "lowest_mixture_of_other_formulas": [{"formula": "Sr5Nb4O15", "space_group": "P-3c1", "share_of_atoms": 0.4, "formation_energy_eV_per_atom": -3.215, "structure_is_from": "the Materials Project"}, {"formula": "SrTm2O4", "space_group": "Pnma", "share_of_atoms": 0.35, "formation_energy_eV_per_atom": -3.739, "structure_is_from": "the Materials Project"}, {"formula": "Sr4Nb2O9", "space_group": "P6_3/m", "share_of_atoms": 0.25, "formation_energy_eV_per_atom": -3.182, "structure_is_from": "the Materials Project"}], "energy_above_that_mixture_meV_per_atom": 7}, "notes_on_the_results": {"notes": ["DFT reaches this structure both by itself and after a learned potential has taken the relaxation's first steps. No distortion of lower symmetry was looked for, except any that an order of spins or orbitals brings, so the crystal may be unstable against one.", "The crystal's relaxation began in space group Pnn2 with 20 atoms in the primitive cell, and ended within 0.03 Å of the higher symmetry of space group Imm2.", "Through its 12 O, Sr shares faces with 6 Sr, 4 Tm and 4 Nb, and corners with 12 Sr. Through its 6 O, Tm shares faces with 8 Sr, and corners with 6 Nb. Through its 6 O, Nb shares faces with 8 Sr, and corners with 6 Tm.", "The formation energy is relative to fcc Sr (ferromagnetic in r²SCAN, unlike the real metal; the moments lower that metal by about 8 meV per Sr atom), hcp Tm (taken without spin, though weak 5d moments would lower that metal by about 25 meV per atom in r²SCAN with 4f frozen), bcc Nb and O₂ molecules.", "The crystal lies 53 meV per atom above another structure of this formula, one built by analogy with a form of Sr₂LuNbO₆, in space group P2_1/c. That structure has a formation energy of −3.437 eV per atom and 13.8 Å³ per atom, and is listed with 20 atoms in its primitive cell. On its own mesh of k-points, that structure's gap is 3.9 eV in r²SCAN.", "No moments survive from a start with parallel spins.", "The band gap is direct, at Γ."]}, "run_times": {"relaxation_and_ground_state": ["The learned potential PET-OMat, first guess at the structure, which DFT may not use (20 atoms): 9 s on 4 vCPUs (Intel Xeon).", "Our DFT code, r²SCAN single point, 3 runs (spin-polarised): from 15 s (10 atoms, 4×4×4 k-mesh) to 40 s (20 atoms, 36 k-points) on 4 vCPUs (AMD EPYC), summing to 94 s.", "Our DFT code, r²SCAN relaxation, 3 runs: from 9 s (10 atoms, 300 k-points, 2 steps) to 24 s (20 atoms, 150 k-points, 2 steps) on 16 vCPUs (AMD EPYC), summing to 53 s.", "Our DFT code, r²SCAN relaxation, 2 runs: 11 s (10 atoms, 4×4×4 k-mesh, 2 steps) and 35 s (20 atoms, 24 k-points, 7 steps) on 4 vCPUs (AMD EPYC).", "Our DFT code, r²SCAN single point with band energies, 2 runs (10 atoms, 4×4×4 k-mesh): 10 s (bands at 4 k-points) and 21 s (bands at 92 k-points) on 4 vCPUs (AMD EPYC).", "Together these used 26 vCPU-minutes."]}}